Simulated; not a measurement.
{"material": "amorphous Sm₀.₆Al₀.₄O₁.₅ on 4H-SiC", "family": "amorphous insulators on GaN and silicon carbide", "design": {"channel": "4H-SiC", "host": "Sm", "guest": "Al", "share": 0.4, "nitrogen": 0}, "what": "one cell of amorphous Sm₀.₆Al₀.₄O₁.₅", "formula": "Al17Sm25O63", "method": "Quenched from the melt with the learned potential PET-MAD, which also gave the vibrations, and relaxed with its cell in r²SCAN (our DFT code). The gap with vibrations is from one snapshot, so its difference from the gap at rest is noisy. A gap is at Γ. It passes over one filled level for every 20 anions, and up to as many empty ones that are spread over fewer than ten atoms. The optical permittivity is from r²SCAN in VASP.", "check_against_measurements": {"summary": "Barriers for holes were compared with 18 photoemission values from three groups, mostly of simple oxides on GaN. A change of insulator within one group's values was 0.63 eV off, against 1.03 eV for predicting no change, but among the metal oxides alone it was hardly better than predicting no change. Barriers for electrons failed the same check (1.6 eV off, no better than no change), and oxynitrides, the interface's own dipole and the other properties are unchecked.", "properties": {"barrier for holes": {"bar": "missed, with an error in a change of 0.63 eV, where 0.5 was allowed and predicting no change gives 1.03", "least_change_taken_as_resolved": "0.65 eV"}}, "failed": {"barrier for electrons": "an error in a change of 1.63 eV, against a bar of 0.50 and 1.60 for predicting no change"}}, "known_limit": "Against 12 measured cases on GaN and SiC, ten of this method's conduction edges were within about 0.8 eV, as often high as low. MgO's was about 3 eV too low, and that of an oxide of Al and Ti 1.5 eV too high. So a change in the barrier for electrons between insulators was no better than predicting none. Where our DFT code holds a lanthanide's 4f shell in the core, it uses pslibrary's PAW files with an added f projector. That projector was set by agreement with VASP, so a repeat in VASP isn't wholly independent.", "caveats": ["The learned potential treated Sm as Y. DFT has Sm with its 4f shell in the core, so the edges leave out any 4f levels.", "By our own rule, a cell is partly crystallised if its cations' strongest Bragg peak is over half a perfect crystal's. Glassy ones have 0.15 to 0.4 of it, and some lie between.", "The hybrid's gaps of these glasses can miss those of real films by about 2 eV either way. Silica's is 9.9 eV against a measured 8.9 (Afanas'ev and Stesmans, 2000), and MgO's barriers on GaN are 2.3 eV for holes and 0.1 for electrons, against a measured 1.2 and 2.8 (Supardan and colleagues, 2019)."], "quench_ps": 14.1, "partly_crystallised": false, "density_g_cm3": 5.887, "optical_permittivity_zz": 3.557, "gap_ev": {"r2scan": 4.087, "hse06": 5.068, "dielectric_dependent_pbe0": 6.082, "dielectric_dependent_pbe0_with_vibrations": 5.87}, "cations": {"Al": {"anions_around": 4.235, "median_bond_angstrom": 1.769}, "Sm": {"anions_around": 6.84, "median_bond_angstrom": 2.388}}, "largest_force_left_ev_angstrom": 0.047, "structure_from_learned_potential": {"lattice_angstrom": [[11.214, 0.0, 0.0], [0.0, 11.214, 0.0], [0.0, 0.0, 11.214]], "sites_fractional": [["O", 0.0303, 0.4308, 0.8359], ["Sm", 0.0806, 0.0384, 0.388], ["O", 0.111, 0.2531, 0.401], ["O", 0.871, 0.8805, 0.9951], ["O", 0.8203, 0.362, 0.0016], ["O", 0.6483, 0.8743, 0.6451], ["Al", 0.7762, 0.9805, 0.9111], ["Al", 0.8896, 0.1915, 0.6294], ["Sm", 0.1416, 0.5062, 0.9892], ["Al", 0.4113, 0.0595, 0.3383], ["Al", 0.3153, 0.7629, 0.9833], ["Al", 0.9, 0.6668, 0.1435], ["Sm", 0.7023, 0.0986, 0.3854], ["O", 0.8402, 0.8004, 0.2126], ["O", 0.69, 0.4566, 0.8526], ["O", 0.1929, 0.8551, 0.0232], ["Al", 0.9954, 0.9605, 0.6817], ["O", 0.6659, 0.9915, 0.0576], ["O", 0.8323, 0.7209, 0.4575], ["Sm", 0.1992, 0.3008, 0.2231], ["O", 0.0513, 0.3642, 0.1016], ["O", 0.2315, 0.9666, 0.5108], ["Sm", 0.8532, 0.4679, 0.7376], ["Al", 0.7014, 0.4894, 0.0179], ["O", 0.0011, 0.0894, 0.5935], ["O", 0.8537, 0.9637, 0.7569], ["O", 0.45, 0.4773, 0.61], ["O", 0.3196, 0.7385, 0.5317], ["O", 0.6066, 0.7116, 0.2276], ["Sm", 0.3699, 0.2617, 0.9458], ["Sm", 0.1615, 0.5079, 0.716], ["Al", 0.3361, 0.0569, 0.5851], ["O", 0.8905, 0.9853, 0.3617], ["Sm", 0.6729, 0.7906, 0.0713], ["O", 0.5464, 0.5437, 0.0106], ["O", 0.6326, 0.285, 0.4362], ["O", 0.3589, 0.7742, 0.8345], ["O", 0.895, 0.3254, 0.5512], ["Al", 0.6927, 0.7548, 0.7444], ["O", 0.2947, 0.2064, 0.6096], ["Sm", 0.9918, 0.2512, 0.9359], ["O", 0.7014, 0.4645, 0.5905], ["Sm", 0.69, 0.5844, 0.3323], ["Sm", 0.3467, 0.5379, 0.4313], ["O", 0.28, 0.1082, 0.2686], ["Sm", 0.032, 0.8057, 0.9126], ["O", 0.4049, 0.905, 0.3518], ["Al", 0.5497, 0.0906, 0.092], ["O", 0.8285, 0.6824, 0.719], ["O", 0.3859, 0.9703, 0.7021], ["Al", 0.7184, 0.0068, 0.6856], ["O", 0.6726, 0.9078, 0.3866], ["O", 0.1396, 0.8498, 0.323], ["Sm", 0.5276, 0.8365, 0.4902], ["O", 0.5792, 0.6489, 0.7266], ["O", 0.1378, 0.6741, 0.8072], ["O", 0.3188, 0.6916, 0.3074], ["O", 0.9605, 0.5881, 0.2645], ["O", 0.1943, 0.4361, 0.5421], ["O", 0.4591, 0.8017, 0.0411], ["Al", 0.8169, 0.8453, 0.365], ["O", 0.0159, 0.8262, 0.6039], ["O", 0.573, 0.6531, 0.4759], ["O", 0.8631, 0.2573, 0.77], ["O", 0.7515, 0.1194, 0.5838], ["O", 0.5672, 0.2391, 0.0423], ["Sm", 0.2348, 0.8248, 0.691], ["Sm", 0.878, 0.0167, 0.1502], ["Sm", 0.6917, 0.2515, 0.8861], ["Sm", 0.2214, 0.0334, 0.0907], ["O", 0.2922, 0.4445, 0.8626], ["O", 0.4166, 0.0598, 0.0062], ["Al", 0.919, 0.7055, 0.5883], ["Sm", 0.5245, 0.3297, 0.2321], ["O", 0.1881, 0.1904, 0.9788], ["Al", 0.5804, 0.5632, 0.5978], ["O", 0.6537, 0.0607, 0.8189], ["Al", 0.2329, 0.2921, 0.4929], ["O", 0.3569, 0.3481, 0.1224], ["O", 0.1044, 0.9425, 0.7912], ["O", 0.4968, 0.5039, 0.3088], ["Al", 0.276, 0.827, 0.401], ["Sm", 0.4874, 0.9254, 0.8656], ["O", 0.6848, 0.439, 0.1753], ["Sm", 0.4473, 0.6286, 0.1635], ["O", 0.1807, 0.4901, 0.3056], ["O", 0.6703, 0.8348, 0.8759], ["O", 0.7937, 0.177, 0.236], ["O", 0.8261, 0.4342, 0.3667], ["O", 0.4641, 0.0869, 0.49], ["O", 0.5323, 0.1131, 0.2498], ["Sm", 0.4887, 0.5038, 0.832], ["O", 0.9904, 0.5627, 0.5956], ["O", 0.2737, 0.6316, 0.0616], ["O", 0.7849, 0.621, 0.0503], ["Sm", 0.1446, 0.6782, 0.2248], ["Sm", 0.0187, 0.4629, 0.4264], ["Al", 0.7581, 0.3644, 0.4853], ["O", 0.0543, 0.0807, 0.1827], ["O", 0.0297, 0.6637, 0.0542], ["O", 0.8529, 0.1143, 0.9691], ["Sm", 0.8594, 0.3497, 0.1886], ["O", 0.364, 0.3223, 0.4087], ["O", 0.5059, 0.2984, 0.7905], ["Sm", 0.4867, 0.284, 0.5823]]}, "structure_after_r2scan": {"lattice_angstrom": [[11.2, 0.154, 0.009], [0.154, 11.365, -0.07], [0.009, -0.07, 11.583]], "sites_fractional": [["O", 0.0345, 0.4221, 0.8323], ["Sm", 0.0817, 0.0448, 0.3868], ["O", 0.1105, 0.259, 0.3987], ["O", 0.8634, 0.8806, 0.0004], ["O", 0.8248, 0.3652, 0.9996], ["O", 0.6593, 0.8779, 0.6461], ["Al", 0.77, 0.9786, 0.9167], ["Al", 0.885, 0.1911, 0.6318], ["Sm", 0.1332, 0.5132, 0.9851], ["Al", 0.4122, 0.0529, 0.3374], ["Al", 0.3138, 0.7622, 0.9806], ["Al", 0.8951, 0.6649, 0.1368], ["Sm", 0.6996, 0.0897, 0.3938], ["O", 0.8342, 0.7886, 0.2186], ["O", 0.6885, 0.4582, 0.8557], ["O", 0.1901, 0.859, 0.0077], ["Al", 0.9962, 0.9624, 0.6826], ["O", 0.6617, 0.9903, 0.0522], ["O", 0.855, 0.721, 0.4559], ["Sm", 0.2056, 0.3045, 0.2204], ["O", 0.054, 0.3695, 0.0994], ["O", 0.2335, 0.9666, 0.505], ["Sm", 0.8533, 0.4667, 0.7372], ["Al", 0.706, 0.4962, 0.0119], ["O", 0.9944, 0.0855, 0.5928], ["O", 0.8588, 0.9621, 0.7646], ["O", 0.4468, 0.4857, 0.6138], ["O", 0.3184, 0.7389, 0.5223], ["O", 0.5891, 0.7054, 0.2217], ["Sm", 0.3785, 0.2717, 0.9558], ["Sm", 0.1701, 0.4981, 0.7161], ["Al", 0.3373, 0.0529, 0.5778], ["O", 0.8883, 0.9822, 0.3585], ["Sm", 0.6556, 0.7826, 0.0661], ["O", 0.5588, 0.5754, 0.0009], ["O", 0.6308, 0.2793, 0.4449], ["O", 0.3597, 0.7593, 0.8338], ["O", 0.8887, 0.3213, 0.5534], ["Al", 0.6949, 0.7587, 0.7411], ["O", 0.2932, 0.2019, 0.6005], ["Sm", 0.9963, 0.2468, 0.9384], ["O", 0.6935, 0.4566, 0.5974], ["Sm", 0.7008, 0.5995, 0.33], ["Sm", 0.3461, 0.5392, 0.4327], ["O", 0.2792, 0.1065, 0.2747], ["Sm", 0.0239, 0.8114, 0.9038], ["O", 0.4063, 0.9014, 0.3494], ["Al", 0.5484, 0.0897, 0.0936], ["O", 0.8308, 0.6847, 0.7154], ["O", 0.391, 0.961, 0.6871], ["Al", 0.7234, 0.0068, 0.6941], ["O", 0.6765, 0.8935, 0.3919], ["O", 0.1419, 0.8544, 0.3203], ["Sm", 0.5236, 0.8393, 0.5021], ["O", 0.5828, 0.6565, 0.7179], ["O", 0.132, 0.6673, 0.8068], ["O", 0.3184, 0.69, 0.3035], ["O", 0.9385, 0.568, 0.2473], ["O", 0.195, 0.4307, 0.5383], ["O", 0.4486, 0.8176, 0.034], ["Al", 0.8241, 0.8414, 0.3657], ["O", 0.0189, 0.8238, 0.6144], ["O", 0.5816, 0.6543, 0.4799], ["O", 0.8667, 0.2547, 0.77], ["O", 0.7472, 0.1187, 0.5954], ["O", 0.5696, 0.2363, 0.0498], ["Sm", 0.2353, 0.8189, 0.6881], ["Sm", 0.8699, 0.0183, 0.1518], ["Sm", 0.6929, 0.2506, 0.8895], ["Sm", 0.2271, 0.0293, 0.0947], ["O", 0.2953, 0.4474, 0.8697], ["O", 0.418, 0.0668, 0.0076], ["Al", 0.9248, 0.7052, 0.5924], ["Sm", 0.545, 0.3213, 0.2461], ["O", 0.197, 0.1978, 0.9968], ["Al", 0.5798, 0.5651, 0.5963], ["O", 0.6537, 0.0584, 0.8223], ["Al", 0.2356, 0.2898, 0.4867], ["O", 0.3717, 0.371, 0.1327], ["O", 0.1088, 0.9504, 0.7857], ["O", 0.509, 0.4978, 0.3242], ["Al", 0.2794, 0.8253, 0.3941], ["Sm", 0.4827, 0.9276, 0.8646], ["O", 0.681, 0.4497, 0.1631], ["Sm", 0.4442, 0.5955, 0.1631], ["O", 0.1763, 0.4952, 0.3087], ["O", 0.6702, 0.8351, 0.871], ["O", 0.7763, 0.1843, 0.2406], ["O", 0.8129, 0.4282, 0.3718], ["O", 0.4662, 0.0794, 0.4846], ["O", 0.53, 0.1021, 0.2481], ["Sm", 0.4875, 0.5217, 0.8311], ["O", 0.9923, 0.5608, 0.5976], ["O", 0.2714, 0.6371, 0.0602], ["O", 0.7903, 0.6228, 0.0371], ["Sm", 0.1388, 0.679, 0.2261], ["Sm", 0.0137, 0.4596, 0.4288], ["Al", 0.7516, 0.3628, 0.4891], ["O", 0.0496, 0.089, 0.1803], ["O", 0.0266, 0.6759, 0.0557], ["O", 0.8484, 0.1129, 0.9697], ["Sm", 0.8629, 0.3572, 0.1885], ["O", 0.3654, 0.3194, 0.407], ["O", 0.5063, 0.3029, 0.7937], ["Sm", 0.4878, 0.2859, 0.5902]]}, "run_times": ["r²SCAN and HSE06 on the channel's crystal in our DFT code (8 atoms): 8 s on 16 vCPUs (Intel Xeon).", "melt, quench and vibrations of the glass with PET-MAD, 6 runs (105 atoms): 971 to 1,984 s each on 4 vCPUs (AMD EPYC, Intel Xeon).", "r²SCAN relaxation of the glass in our DFT code, 6 runs (105 atoms): 151 to 386 s each on 16 vCPUs (Intel Xeon).", "levels of the glass in our DFT code, once with HSE06 and twice with dielectric-dependent PBE0, 6 runs (105 atoms): 282 to 460 s each on 16 vCPUs (Intel Xeon).", "melt and quench of the insulator on the channel with PET-MAD, 10 runs (280 atoms): 544 to 1,414 s each on 16 vCPUs (AMD EPYC, Intel Xeon).", "r²SCAN relaxation of the stack in our DFT code, 10 runs (376 atoms): 192 to 633 s each on 16 vCPUs (Intel Xeon)."]}